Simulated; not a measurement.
{"material": "ZrO2 with La on 6.25% of the cation sites, Sc on 6.25% of the cation sites and compensating vacancies on 3.12% of the O sites, stress-free", "series": ["ZrO2 with 2 La on cation sites, 2 X on cation sites and 2 anion vacancies, in a cell of 32 formula units, stress-free: the element X changes", "Fluorite oxides with 2 La on cation sites, 2 Sc on cation sites and 2 anion vacancies, in a cell of 32 formula units, stress-free: the host changes", "ZrO2 with n La on cation sites, n Sc on cation sites and n anion vacancies, in a cell of 32 formula units, stress-free: the number n changes", "ZrO2 with 2 X on cation sites, 2 Sc on cation sites and 2 anion vacancies, in a cell of 32 formula units, stress-free: the element X changes"], "method": "Plane-wave PAW DFT in our DFT code, with static nuclei, in a neutral periodic cell of 32 formula units, Zr28La2Sc2O62. Structures were searched with the learned potential PET-MAD, which also proposed the steps, and relaxed on r²SCAN+rVV10's forces at the k-point (¼, ¼, ¼). Values in r²SCAN, PBEsol and LDA are each relaxed again in that functional, on its own lattice, and HSE06's are single points on the r²SCAN+rVV10 structures. Energies, gaps and charges are taken on four k-points that include Γ, after a search for lower electronic states, which also tries spin in the main method, and in the others if the gap is narrow. A gap is between the last filled and the first empty level there, a defect's included. The smooth cutoff is centred at 570 eV, or 510 eV in HSE06. The cell's edges are free and its angles held. The polar phase's long axis is a, its polar and spacer layers alternate along b, and its polar axis is c. Space groups are those of the pure oxides. The starting state was tested for a plateau by relaxing its atoms further, towards 0.001 eV/Å, and then its cell if they moved, and any fall of over 0.5 meV per formula unit was kept. The reversed states and any minimum on a route weren't tested so. The cations are in one fixed quasi-random arrangement. Coordinations are Hoppe's effective ones, with their weighted bond lengths. The dopants' and vacancies' sites aren't searched again in the reversed state, so it can differ in energy. Uniform reversal is a climbing elastic band on which the rows of anions along c are held in step, as is the ions' net shift along a and b. The atoms are otherwise free. A barrier is its top over the starting state. That top wasn't tested for a second unstable direction, so a lower way may lie beside it. The polarisation is half the charge that a reversal moves along c, by Berry phases. Those phases, and the images' and the reversed state's energies, are at (¼, ¼, ¼). The steepest slope is the field along c at which the band's own path would run downhill throughout. Nothing is relaxed in a field, so it only estimates the intrinsic coercive field. Real films switch by nuclei and moving walls, at lower fields. The free path holds no atoms, and its barrier depends on the cell's size. It was searched with PET-MAD, on which its way between the saddles rests. The other methods have only the saddle that is highest in the main one.", "known_errors": ["The checks against measurements give mean differences, for r²SCAN+rVV10 unless another method is named. Our marks were set beforehand. A value's is in brackets, and changes between compositions or stresses have to be within 50% of their size, with 80% going the right way.", "The polarisation by the tetragonal route, against spontaneous ones inferred from Y-doped HfO2 films: 12% off on 3 values (mark 20%). This met our marks.", "That polarisation, against √3 times the remanent one of (111) HfO2 films with Ce, Y or Zr: 2.1 times as large on 5 values (mark 20%); the changes are 46% off; 2 of 2 go the right way. This missed our marks. A remanent value counts only the part of a film that is polar and switches.", "The steepest slope of a uniform reversal's energy against its polarisation, on the route where it's least, against the coercive fields along c of (111) HfO2 films with Ce, Y or Zr: 7.7 times as large on 5 values (mark 50%). This missed our marks. Films switch by nuclei and moving walls.", "Barriers have no measured values. Other dopants weren't checked, nor the effects of vacancies or strain.", "VASP's r²SCAN+rVV10 differs by 4% on 22 barriers (of 74 meV per formula unit on average).", "In undoped crystals, on 24 barriers (of 106 meV per formula unit on average), the differences from the RPA are 5% for r²SCAN+rVV10, 7% for r²SCAN, 5% for PBEsol, 9% for LDA and 12% for HSE06.", "The free path is searched twice, the second time harder, and the lower sound one is kept. ", "Our DFT code warns that the Berry phases' mesh is coarse, but 2×2×4 k-points changed 15 polarisations by 0.3% at most.", "Another quasi-random arrangement of the dopants changed 48 uniform barriers by 11% on average, and 37 meV per formula unit at most."], "doubts": ["Some of these results are doubtful; see the notes after them."], "starting_state": {"r²SCAN+rVV10": {"a_b_c_A": [5.286, 5.086, 5.139], "volume_per_cation_site_A3": 34.54, "by_element": {"La": {"coordination": 6.8, "bond_A": 2.407, "bader_charge_e": 2.14}, "Zr": {"coordination": 6.5, "bond_A": 2.141, "bader_charge_e": 2.68}, "Sc": {"coordination": 6.1, "bond_A": 2.129, "bader_charge_e": 2.12}, "O": {"coordination": 3.3, "bond_A": 2.146, "bader_charge_e": -1.35}}, "mean_anion_shifts_from_fluorite_A": {"tetragonal_along_a": 0.327, "polar_along_c": 0.251, "antipolar_along_c": 0.251}}, "gap_eV": {"r²SCAN+rVV10": 3.82, "HSE06": 4.91}}, "uniform_reversal": {"by the tetragonal structure": {"motion": "The threefold oxygens go back through their fluorite sites, and the same layers end polar.", "no_band_to_a_reversed_state": "In r²SCAN+rVV10 the reversed state relaxed to a structure nearer to the tetragonal phase. It ended 0.38 Å rms from the pure tetragonal phase, with 6 atoms over 0.7 Å from its sites, and 23% of the way to the polar phase.", "r²SCAN+rVV10": {"tetragonal_minimum": "a distorted one, in which only 38% of the Hf and Zr that could have eight bonds keep them", "anions'_mean_travel_against_the_cations_A": 0.217, "effective_charge_of_an_anion_over_that_travel_e": -1.96, "images": {"charge_switched_uC_per_cm2": [0.0, 5.4, 11.4, 17.7, 27.0, 34.1, 38.3], "energy_meV_per_formula_unit": [0.0, 8.3, 20.6, 24.0, 17.0, -3.1, -16.0], "largest_force_left_eV_per_A": 0.04}}, "top": {"r²SCAN+rVV10": {"a_b_c_A": [5.225, 5.121, 5.155], "volume_per_cation_site_A3": 34.49, "by_element": {"La": {"coordination": 7.2, "bond_A": 2.419, "bader_charge_e": 2.15}, "Zr": {"coordination": 6.4, "bond_A": 2.138, "bader_charge_e": 2.68}, "Sc": {"coordination": 5.9, "bond_A": 2.122, "bader_charge_e": 2.12}, "O": {"coordination": 3.3, "bond_A": 2.149, "bader_charge_e": -1.35}}, "mean_anion_shifts_from_fluorite_A": {"tetragonal_along_a": 0.26, "polar_along_c": 0.14, "antipolar_along_c": 0.134}}, "gap_eV": {"r²SCAN+rVV10": 4.31, "HSE06": 5.43}}}, "with the layers changing roles": {"motion": "The spacer layers turn polar as the polar ones turn into spacers. Halfway is the Pbcn structure, or the tetragonal one where the antipolar shift vanishes.", "barrier_meV_per_formula_unit": {"r²SCAN+rVV10": 21.7, "r²SCAN": 25.4, "PBEsol": 20.3, "LDA": 10.0, "HSE06": 26.6}, "polarisation_uC_per_cm2": {"r²SCAN+rVV10": 43.1, "r²SCAN": 41.4, "PBEsol": 43.3, "LDA": 44.1}, "steepest_slope_as_a_field_there_and_back_MV_per_cm": {"r²SCAN+rVV10": [6.3, 5.6], "r²SCAN": [6.5, 5.7], "PBEsol": [7.0, 5.1]}, "reversed_state's_energy_meV_per_formula_unit": {"r²SCAN+rVV10": -2.5, "r²SCAN": -1.2, "PBEsol": -0.8, "LDA": -2.9}, "no_field": "In LDA the band takes another way, or is too irregular for one.", "antipolar_shift_near_halfway_A": {"r²SCAN+rVV10": 0.04, "r²SCAN": 0.05, "PBEsol": 0.04, "LDA": 0.03}, "r²SCAN+rVV10": {"anions'_mean_travel_against_the_cations_A": 0.487, "effective_charge_of_an_anion_over_that_travel_e": -1.97, "images": {"charge_switched_uC_per_cm2": [0.0, -0.7, 0.1, 1.6, 4.4, 8.5, 14.5, 22.6, 38.4, 43.3, 58.6, 74.6, 86.2], "energy_meV_per_formula_unit": [0.0, 0.1, 0.0, 0.4, 2.7, 8.0, 14.8, 18.2, 15.5, 21.4, 17.4, 7.7, -2.5], "largest_force_left_eV_per_A": 0.06}}, "top": {"r²SCAN+rVV10": {"a_b_c_A": [5.213, 5.117, 5.123], "volume_per_cation_site_A3": 34.17, "by_element": {"La": {"coordination": 6.8, "bond_A": 2.383, "bader_charge_e": 2.13}, "Zr": {"coordination": 6.6, "bond_A": 2.152, "bader_charge_e": 2.69}, "Sc": {"coordination": 5.7, "bond_A": 2.106, "bader_charge_e": 2.11}, "O": {"coordination": 3.3, "bond_A": 2.158, "bader_charge_e": -1.35}}, "mean_anion_shifts_from_fluorite_A": {"tetragonal_along_a": 0.234, "polar_along_c": 0.005, "antipolar_along_c": 0.045}}, "gap_eV": {"r²SCAN+rVV10": 4.19, "HSE06": 5.32}}}, "across the cation planes": {"motion": "The threefold oxygens go on through a plane of cations, by the Pbcm structure. That moves charge the opposite way to the other two routes.", "barrier_meV_per_formula_unit": {"r²SCAN+rVV10": 125.4, "r²SCAN": 135.2, "PBEsol": 126.5, "LDA": 125.1, "HSE06": 152.4}, "polarisation_uC_per_cm2": {"r²SCAN+rVV10": 68.0, "r²SCAN": 69.1, "PBEsol": 68.4, "LDA": 69.2}, "steepest_slope_as_a_field_there_and_back_MV_per_cm": {"r²SCAN+rVV10": [15.2, 19.2], "r²SCAN": [16.1, 20.0], "PBEsol": [15.7, 19.8], "LDA": [15.7, 20.5]}, "reversed_state's_energy_meV_per_formula_unit": {"r²SCAN+rVV10": -8.0, "r²SCAN": -6.7, "PBEsol": -7.4, "LDA": -9.4}, "r²SCAN+rVV10": {"anions'_mean_travel_against_the_cations_A": 0.752, "effective_charge_of_an_anion_over_that_travel_e": -2.01, "images": {"charge_switched_uC_per_cm2": [0.0, 8.1, 19.0, 33.1, 51.2, 70.8, 90.5, 106.2, 118.5, 128.1, 136.0], "energy_meV_per_formula_unit": [0.0, 8.3, 42.2, 76.9, 110.2, 124.8, 110.4, 77.3, 28.6, 0.7, -8.0], "largest_force_left_eV_per_A": 0.04}}, "top": {"r²SCAN+rVV10": {"a_b_c_A": [5.313, 5.028, 5.071], "volume_per_cation_site_A3": 33.86, "by_element": {"La": {"coordination": 6.7, "bond_A": 2.431, "bader_charge_e": 2.13}, "Zr": {"coordination": 6.1, "bond_A": 2.129, "bader_charge_e": 2.67}, "Sc": {"coordination": 5.4, "bond_A": 2.093, "bader_charge_e": 2.1}, "O": {"coordination": 3.1, "bond_A": 2.123, "bader_charge_e": -1.34}}, "mean_anion_shifts_from_fluorite_A": {"tetragonal_along_a": 0.347, "polar_along_c": 0.63, "antipolar_along_c": 0.631}}, "gap_eV": {"r²SCAN+rVV10": 3.73, "HSE06": 4.8}}}}, "easiest_uniform_route": {"r²SCAN+rVV10": "with the layers changing roles", "r²SCAN": "with the layers changing roles", "PBEsol": "with the layers changing roles", "HSE06": "with the layers changing roles"}, "lowest_free_path_found": {"search": "PET-MAD relaxed 8 paths, towards 2 reversed states. The one that was kept, by its r²SCAN+rVV10 top, began as the route with the layers changing roles, taken as a moving front. It has 3 high summits in PET-MAD, of which r²SCAN+rVV10 refined 1.", "barrier_meV_per_formula_unit": {"r²SCAN+rVV10": 8.8, "r²SCAN": 11.0, "PBEsol": 9.9, "LDA": 1.7, "HSE06": 11.4}, "r²SCAN+rVV10": {"barrier_eV_per_cell": 0.28, "barrier_over_the_lowest_uniform_one": 0.41, "rows_of_oxygen_at_the_top": {"under a fifth of the way": 1, "on their way": 8, "over four fifths of the way": 7}}, "top": {"r²SCAN+rVV10": {"a_b_c_A": [5.23, 5.121, 5.134], "volume_per_cation_site_A3": 34.37, "by_element": {"La": {"coordination": 6.6, "bond_A": 2.4, "bader_charge_e": 2.13}, "Zr": {"coordination": 6.5, "bond_A": 2.142, "bader_charge_e": 2.69}, "Sc": {"coordination": 5.8, "bond_A": 2.113, "bader_charge_e": 2.11}, "O": {"coordination": 3.3, "bond_A": 2.149, "bader_charge_e": -1.35}}, "mean_anion_shifts_from_fluorite_A": {"tetragonal_along_a": 0.282, "polar_along_c": -0.12, "antipolar_along_c": 0.115}}, "gap_eV": {"r²SCAN+rVV10": 3.98, "HSE06": 5.1}}}, "changes": {"from": "ZrO2, stress-free", "the barrier to uniform reversal with the layers changing roles, in meV per formula unit": "Not compared, as the two cases' bands pass by different structures halfway.", "the barrier to uniform reversal across the cation planes, in meV per formula unit": {"r²SCAN+rVV10": -3.7, "r²SCAN": -7.2, "PBEsol": -8.3, "LDA": -5.6, "HSE06": -11.4, "methods_agree_on_the_sign": "yes"}, "the barrier on the lowest free path found, in meV per formula unit": {"r²SCAN+rVV10": -33.4, "r²SCAN": -29.8, "PBEsol": -31.7, "LDA": -36.6, "HSE06": -29.5, "methods_agree_on_the_sign": "yes", "note": "The two paths lead to different reversed states, by different routes, which the methods can rank differently. The two paths differ in kind, as only one has its rows in step at its top."}, "the polarisation that reverses across the cation planes, in μC/cm²": {"r²SCAN+rVV10": 1.5, "r²SCAN": 1.3, "PBEsol": 2.2, "LDA": 3.1, "methods_agree_on_the_sign": "yes"}}, "r²SCAN+rVV10_structure_at_the_top_with_the_layers_changing_roles": {"cell_A": [[10.427, 0.0, 0.0], [0.0, 10.234, 0.0], [0.0, 0.0, 10.246]], "fractional_positions": {"La": "0.9980 0.9991 0.0190; 0.5010 0.5106 0.5220", "Zr": "0.0016 0.9982 0.5154; 0.0000 0.2553 0.2623; 0.9934 0.2477 0.7689; 0.9977 0.4999 0.0157; 0.0122 0.4990 0.5129; 0.9964 0.7459 0.2579; 0.0005 0.7489 0.7675; 0.2522 0.0050 0.2664; 0.2439 0.0014 0.7762; 0.2595 0.2574 0.0293; 0.2327 0.2448 0.5184; 0.2430 0.4857 0.7800; 0.2566 0.7495 0.0191; 0.2415 0.7520 0.5092; 0.5001 0.9985 0.0122; 0.5211 0.9968 0.5169; 0.5105 0.2386 0.2525; 0.4929 0.2377 0.7620; 0.5032 0.5073 0.0111; 0.4958 0.7574 0.2662; 0.7495 0.0022 0.2675; 0.7517 0.9974 0.7606; 0.7494 0.2556 0.0171; 0.7572 0.2524 0.5193; 0.7417 0.5042 0.2603; 0.7458 0.4961 0.7683; 0.7492 0.7472 0.0084; 0.7646 0.7465 0.5089", "Sc": "0.2412 0.5150 0.2560; 0.5139 0.7693 0.7779", "O": "0.1530 0.1356 0.1476; 0.0994 0.1382 0.3924; 0.1471 0.1081 0.6320; 0.1125 0.1228 0.8708; 0.1032 0.3797 0.1421; 0.1693 0.3916 0.3985; 0.0993 0.3639 0.6433; 0.1462 0.3668 0.8983; 0.1415 0.6266 0.1292; 0.1027 0.6380 0.3891; 0.1788 0.6004 0.6287; 0.0993 0.6108 0.8776; 0.1191 0.8706 0.1599; 0.1554 0.8999 0.4029; 0.1115 0.8632 0.6409; 0.1492 0.8604 0.8879; 0.3988 0.1243 0.1376; 0.3597 0.1734 0.3846; 0.3973 0.0891 0.6495; 0.3501 0.1274 0.8949; 0.3587 0.3752 0.1613; 0.3517 0.3624 0.6400; 0.3998 0.3717 0.8932; 0.3981 0.6322 0.1428; 0.3549 0.6309 0.3916; 0.3792 0.7796 0.6408; 0.3514 0.6159 0.8947; 0.3550 0.8807 0.1404; 0.4011 0.8961 0.3898; 0.3942 0.8807 0.8902; 0.6440 0.1255 0.1407; 0.6069 0.1237 0.3877; 0.6482 0.1260 0.6375; 0.5986 0.1348 0.8936; 0.6038 0.3753 0.1415; 0.6423 0.3745 0.3906; 0.6096 0.3663 0.6599; 0.6513 0.3897 0.9055; 0.6473 0.6193 0.1263; 0.6158 0.6393 0.3726; 0.6594 0.6270 0.6356; 0.6037 0.6310 0.8853; 0.6001 0.8765 0.1441; 0.6562 0.8803 0.3985; 0.6149 0.8822 0.6472; 0.6458 0.8868 0.8980; 0.8839 0.1407 0.1521; 0.8515 0.1132 0.3997; 0.8982 0.1317 0.6382; 0.8449 0.1313 0.8842; 0.8535 0.3842 0.1445; 0.9073 0.3638 0.4020; 0.8543 0.3827 0.6440; 0.8980 0.3702 0.8971; 0.8948 0.6301 0.1312; 0.8577 0.6134 0.3846; 0.9176 0.6356 0.6267; 0.8529 0.6197 0.8857; 0.8460 0.8692 0.1502; 0.9075 0.8634 0.3951; 0.8605 0.8829 0.6366; 0.8843 0.8616 0.8812"}}, "notes_on_the_results": {"doubts": ["Of two searches for the stress-free polar phase, before any neutral vacancy was added, the less distorted cell was kept, which lay 11% of the way to another phase or variant. The other, at 34%, was 7 meV per formula unit lower in r²SCAN+rVV10.", "On the route with the layers changing roles, in r²SCAN+rVV10, r²SCAN, PBEsol and LDA, an atom ends on another site than its own, as when it fills a vacancy. That hop is part of the route's energies and of the charge that it moves.", "The free path's top lies at 0.58 eV a cell in PET-MAD and 0.28 in r²SCAN+rVV10, where an atom has moved 0.45 Å from the path. So the search is a poor guide here, and it wasn't tested that this saddle still joins the two states."]}, "run_times": ["tighter r²SCAN+rVV10 relaxations of the phases in our DFT code, 12 runs (94 atoms): 51 to 78 s each on 8 vCPUs (AMD EPYC 9755).", "one route's r²SCAN+rVV10 relaxations and elastic bands in our DFT code, with starts and steps from PET-MAD, 3 runs (94 atoms): 623 to 1,051 s each on 8 vCPUs (AMD EPYC 9755).", "a search for paths with PET-MAD, and its r²SCAN+rVV10 saddles in our DFT code, 2 runs (94 atoms): 663 to 1,584 s each on 16 vCPUs (AMD EPYC 9755, Intel Xeon 6975P-C).", "r²SCAN+rVV10 single points in our DFT code, with a search for lower electronic states and Bader charges (94 atoms): 1,511 s on 8 vCPUs (AMD EPYC 9755).", "the phases, bands and saddle relaxed again in r²SCAN, in our DFT code, with steps from PET-MAD (94 atoms): 1,089 s on 8 vCPUs (AMD EPYC 9755).", "tighter r²SCAN relaxations of the phases in our DFT code (94 atoms): 232 s on 8 vCPUs (AMD EPYC 9755).", "r²SCAN single points in our DFT code, with a search for lower electronic states (94 atoms): 688 s on 8 vCPUs (AMD EPYC 9755).", "the phases, bands and saddle relaxed again in PBEsol, in our DFT code, with steps from PET-MAD (94 atoms): 725 s on 8 vCPUs (AMD EPYC 9755).", "tighter PBEsol relaxations of the phases in our DFT code (94 atoms): 474 s on 8 vCPUs (AMD EPYC 9755).", "PBEsol single points in our DFT code, with a search for lower electronic states (94 atoms): 183 s on 8 vCPUs (AMD EPYC 9755).", "the phases, bands and saddle relaxed again in LDA, in our DFT code, with steps from PET-MAD (94 atoms): 951 s on 8 vCPUs (AMD EPYC 9755).", "tighter LDA relaxations of the phases in our DFT code (94 atoms): 192 s on 8 vCPUs (AMD EPYC 9755).", "LDA single points in our DFT code, with a search for lower electronic states (94 atoms): 106 s on 8 vCPUs (AMD EPYC 9755).", "HSE06 single points in our DFT code, with a search for lower electronic states (94 atoms): 60 s on one H100.", "r²SCAN+rVV10 single points in our DFT code, with a search for lower electronic states and Berry phases (94 atoms): 1,750 s on 8 vCPUs (AMD EPYC 9755).", "r²SCAN single points in our DFT code, with a search for lower electronic states and Berry phases (94 atoms): 1,050 s on 8 vCPUs (AMD EPYC 9755).", "PBEsol single points in our DFT code, with a search for lower electronic states and Berry phases (94 atoms): 349 s on 8 vCPUs (AMD EPYC 9755).", "LDA single points in our DFT code, with a search for lower electronic states and Berry phases (94 atoms): 259 s on 8 vCPUs (AMD EPYC 9755).", "r²SCAN+rVV10 single points in our DFT code, with a search for lower electronic states, 2 runs (94 atoms): 195 to 232 s each on 8 vCPUs (AMD EPYC 9755)."]}